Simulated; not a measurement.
{"formula": "SrMgInAl2", "space_group": "Imm2", "property": "optical response and colour of a metal", "method": {"name": "r²SCAN", "program": "dft", "known_error": "In our tests on 21 metals, its reflectance near 633 nm missed the measured one by 4 percentage points in the median, but by 19 to 28 in copper, TiN and AuAl₂, and in an earlier test by 38 in VN."}, "notes": ["The spectrum is that of independent particles, without local fields or spin–orbit coupling. The free electrons' damping isn't calculated, but taken as 0.1 eV. The transitions between bands are smeared by 0.1 eV, and their lifetimes, which would smooth peaks and dips, are left out.", "A reflectance is a flat surface's at normal incidence, and the colour is that of its mirror reflection in daylight. They and ε are means over polarisations. The film is free-standing and has that mean ε, and the sunlight is AM1.5G. The sphere is far smaller than the wavelength, and a value for a range is a mean over photon energy. The dip is the lowest clear local minimum from 390 to 750 nm, and its place is only rough.", "The lowest plasmon is taken as the first energy at which ε₁ rises through zero with an ε₂ under 2, or under 5 if that zero is sharp. The strongest peak of energy loss can lie far higher. Over 8 eV ε₁ often grazes zero, so the plasmon can be many eV wide, and another zero could have counted. Its energy hasn't been tested against measurement."], "values": {"unscreened_plasma_energy_of_free_electrons_eV": 4.19, "least_unscreened_plasma_energy_over_polarisations_eV": 2.8, "polarisation_of_plasmon_and_onset": "along a", "lowest_plasmon_eV": 11.82, "interband_onset_eV": null, "reflectance_percent": {"450 nm": 60, "550 nm": 58, "633 nm": 60, "650 nm": 59}, "permittivity_at_633_nm": {"ε1": 2.0, "ε2": 32}, "dip_in_reflectance": {"wavelength_nm": 510, "reflectance_percent": 55}, "interband_ε2": {"0.5 eV": 15, "0.75 eV": 18, "1 eV": 25, "1.25 eV": 23, "1.5 eV": 25, "2 eV": 31, "3 eV": 20, "5 eV": 3.5}, "colour_CIELAB": {"L*": 81, "a*": 4, "b*": -1, "C*": 4}, "sunlight_absorbed_by_an_opaque_piece_percent": 42, "daylight_through_a_10_nm_film_percent": 18, "width_of_hyperbolic_range_eV": 0.32, "absorption_of_a_small_sphere_in_water_um2_per_um3": {"400 to 700 nm": 11, "700 to 1350 nm": 5.1}, "mean_interband_ε2_from_800_to_2500_nm": 21}, "structure": {"cell": {"a": 4.485, "b": 4.582, "c": 12.093}, "sites": [["Sr", "2a", 0, 0, 0], ["Mg", "2b", 0, 0.5, 0.258], ["In", "2a", 0, 0, 0.6128], ["Al", "2a", 0, 0, 0.388], ["Al", "2b", 0, 0.5, 0.7582]], "relaxed_in": "r²SCAN", "starting_structure": "a calculated one from the Alexandria database"}, "ground_state": {"method": "r²SCAN", "program": "dft", "energy_above_hull_meV_per_atom": 17, "magnetic_order": "none"}, "notes_on_the_results": {"notes": ["The free electrons' plasma energy is 4.19 eV (4.8 along a, 4.6 along b and 2.8 along c). The plasmon is given for light polarised along a, where the crystal conducts best. That polarisation's ε₁ first rises through zero at 1.11 eV, but with an ε₂ of 13 that is too damped to count as a plasmon. The lowest zero that is sharp, or has little loss, is the plasmon at 11.82 eV.", "Up to 8 eV, the mean ε₂ of the transitions between bands has a local peak of 32 at 1.9 eV. For light polarised along a, the ε₂ of the transitions between bands is already over 1 at 0.3 eV, the lowest energy that is looked at, so no onset is given. A clear window, in which it stays under 1 just above the plasmon, is looked for only where the plasmon lies under 5 eV.", "At 633 nm, by axis, ε is 5.4 + 33i along a, 2.8 + 29i along b and −2.3 + 33i along c. Depending on the polarisation, it reflects 59% along a, 58% along b and 63% along c, a contrast of 4 points by the unrounded values.", "Between 0.5 and 5 eV, a small sphere of it in water absorbs with its most prominent peak at 1.09 eV, where its cross-section for each volume is 6.0 μm² per μm³ and ε is −1.3 + 13i for the polarisation that absorbs most. By 5 eV that cross-section has risen further, to 117. The sphere's plasmon needs ε₁ near −3.5 and a small ε₂.", "From 0.47 eV to 0.79 eV the crystal is hyperbolic: ε₁ is negative for one polarisation and positive for another, and in both larger in size than ε₂. The loss matters least at 0.53 eV, where ε is −57 + 35i along a, −46 + 32i along b and 23 + 13i along c. Its lower end is set by the positive ε₁, and just beyond it ε is 12 + 13i along c. Its upper end is set by the negative ε₁, and just beyond it ε is −18 + 18i along a."]}, "run_times": {"this_property": ["r²SCAN single point with independent-particle optics (5 atoms, 480 k-points, 240-point k-mesh for the optics, 60 bands, k·p interpolation between the k-points): 36 s on 4 vCPUs (Intel Xeon)."]}}